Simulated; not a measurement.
{"series": "the step H in the O vacancy + H on a nearby anion → the vacancy + H₂, in a cell of charge +2, at the O vacancy of bixbyite In₂O₃ in a stack of amorphous Al₂O₃ on bixbyite In₂O₃(001), by its depth at interface 1, bixbyite In₂O₃(001) under amorphous Al₂O₃", "what_changes": "its depth, and with it the local bonds and strain, which differ from site to site", "about": "These values are gathered from the members' own records, and the series may have further members that aren't given here. A pair of members is compared in the methods that have both. The methods disagree on it if two put it in opposite orders, each by more than any stated margin, and it's otherwise too close to tell if one is within that margin. Signs are counted likewise. A percentage is null where the mean size is within the margin. Agreement between methods doesn't show that they're right.", "quantities": [{"quantity": "the barrier from the start, in eV", "methods_and_checks": ["Plane-wave PAW DFT, with waves that fade out about a cutoff of 510 eV and end at 561, the one k-point (¼, ¼, ¼) and 0.01 eV of Gaussian smearing. A learned potential proposed each route, and r²SCAN and HSE06 each relaxed its ends and its elastic band, unless a member's note says otherwise. The other hybrids are single points on HSE06's path, and the other functionals on r²SCAN's. Each member has its own lowest route, so the partner atoms can differ, as well as what the series changes. A route has a start and an end. Each is this route's own local minimum, with the reactants or the products side by side, and their lowest form can lie well under it. Against 10 measured activation energies of H₂'s reaction with dangling bonds and of the H's loss, with zero-point terms, HSE06 was 0.35 eV off on average (16% of their size). That missed our marks, but beat predicting no change between like cases. The others' mean misses were: HISS 0.36 eV (17%), r²SCAN 0.39 eV (18%). At the Si and Ge of a channel, its barriers counted from H₂ in the gas were on average 0.33 eV too low (21%), and its energies to free an H atom 0.48 eV too high (18%). Some of the measured barriers count from H₂ dissolved in the oxide, which could move that first error by 0.1 eV (6%) either way. Those are all in Si, SiGe, SiC or SiO₂, and no other material's, passivant's or step's energy was checked. On amorphous Al₂O₃ on bixbyite In₂O₃(001): The disorder of so small a cell leaves a built-in field of about 0.5 V/nm in the film, in HSE06, which shifts its levels with depth."], "members": [{"member": "at a depth of 0.0 Å (O172, which was bonded to two In and one Al)", "HSE06": 1.36, "HISS": 1.38, "r²SCAN": 1.3}, {"member": "at a depth of 2.4 Å (O100, which was bonded to four In)", "note": "In r²SCAN another route's start, with the reactants placed otherwise, lies 0.18 eV under this one's, so the barrier from there is that much higher. The two paths differ in whether In39–H231 and In34–O97 change, so some of the functionals' spread may come from that.", "HSE06": 0.73, "HISS": 0.84, "r²SCAN": 0.61}, {"member": "at a depth of 4.7 Å (O83, which was bonded to four In)", "note": "In HSE06 and r²SCAN the end's H₂ is stretched, so it is bound to the site and not free. In r²SCAN the end lies under 0.03 eV below the top, and so is hardly a minimum. The two paths differ in whether In39–H231 and In44–O88 change, so some of the functionals' spread may come from that.", "HSE06": 0.98, "HISS": 1.07, "r²SCAN": 0.85}, {"member": "at a depth of 7.3 Å (O53, which was bonded to four In)", "note": "In HSE06 and r²SCAN an atom over 5 Å away moves by over 0.4 Å between the ends, so the energies may include a change in the stack itself. In r²SCAN the program warned that an end may lie above its minimum, which would make the barrier from it too low. The two paths differ in whether In3–O212 changes, so some of the functionals' spread may come from that.", "HSE06": 0.8, "HISS": 0.84, "r²SCAN": 0.63}], "agreement": {"margin": 0.05, "all methods": {"on_each_member's_sign": {"agree": 4, "disagree": 0}, "on_each_pair's_order": {"agree": 5, "disagree": 0, "too_close_to_tell": 1}}, "HISS against HSE06": {"on_each_member's_sign": {"agree": 4, "disagree": 0}, "on_each_pair's_order": {"agree": 5, "disagree": 0, "too_close_to_tell": 1}, "mean_difference": 0.065, "mean_absolute_difference_as_percent_of_the_mean_size": 6.7, "mean_absolute_difference_in_changes_between_members_as_percent_of_their_mean_size": 15.5}, "r²SCAN against HSE06": {"on_each_member's_sign": {"agree": 4, "disagree": 0}, "on_each_pair's_order": {"agree": 5, "disagree": 0, "too_close_to_tell": 1}, "mean_difference": -0.12, "mean_absolute_difference_as_percent_of_the_mean_size": 12.4, "mean_absolute_difference_in_changes_between_members_as_percent_of_their_mean_size": 16.4}}}, {"quantity": "the reverse barrier, in eV", "methods_and_checks": ["Plane-wave PAW DFT, with waves that fade out about a cutoff of 510 eV and end at 561, the one k-point (¼, ¼, ¼) and 0.01 eV of Gaussian smearing. A learned potential proposed each route, and r²SCAN and HSE06 each relaxed its ends and its elastic band, unless a member's note says otherwise. The other hybrids are single points on HSE06's path, and the other functionals on r²SCAN's. Each member has its own lowest route, so the partner atoms can differ, as well as what the series changes. A route has a start and an end. Each is this route's own local minimum, with the reactants or the products side by side, and their lowest form can lie well under it. Against 10 measured activation energies of H₂'s reaction with dangling bonds and of the H's loss, with zero-point terms, HSE06 was 0.35 eV off on average (16% of their size). That missed our marks, but beat predicting no change between like cases. The others' mean misses were: HISS 0.36 eV (17%), r²SCAN 0.39 eV (18%). At the Si and Ge of a channel, its barriers counted from H₂ in the gas were on average 0.33 eV too low (21%), and its energies to free an H atom 0.48 eV too high (18%). Some of the measured barriers count from H₂ dissolved in the oxide, which could move that first error by 0.1 eV (6%) either way. Those are all in Si, SiGe, SiC or SiO₂, and no other material's, passivant's or step's energy was checked. On amorphous Al₂O₃ on bixbyite In₂O₃(001): The disorder of so small a cell leaves a built-in field of about 0.5 V/nm in the film, in HSE06, which shifts its levels with depth."], "members": [{"member": "at a depth of 0.0 Å (O172, which was bonded to two In and one Al)", "HSE06": 0.1, "HISS": 0.14, "r²SCAN": 0.11}, {"member": "at a depth of 2.4 Å (O100, which was bonded to four In)", "note": "In r²SCAN another route's start, with the reactants placed otherwise, lies 0.18 eV under this one's, so the barrier from there is that much higher. The two paths differ in whether In39–H231 and In34–O97 change, so some of the functionals' spread may come from that.", "HSE06": 0.17, "HISS": 0.24, "r²SCAN": 0.15}, {"member": "at a depth of 4.7 Å (O83, which was bonded to four In)", "note": "In HSE06 and r²SCAN the end's H₂ is stretched, so it is bound to the site and not free. In r²SCAN the end lies under 0.03 eV below the top, and so is hardly a minimum. The two paths differ in whether In39–H231 and In44–O88 change, so some of the functionals' spread may come from that.", "HSE06": 0.03, "HISS": 0.07, "r²SCAN": 0.02}, {"member": "at a depth of 7.3 Å (O53, which was bonded to four In)", "note": "In HSE06 and r²SCAN an atom over 5 Å away moves by over 0.4 Å between the ends, so the energies may include a change in the stack itself. In r²SCAN the program warned that an end may lie above its minimum, which would make the barrier from it too low. The two paths differ in whether In3–O212 changes, so some of the functionals' spread may come from that.", "HSE06": 0.07, "HISS": 0.12, "r²SCAN": 0.06}], "agreement": {"margin": 0.05, "all methods": {"on_each_member's_sign": {"agree": 3, "disagree": 0, "too_close_to_tell": 1}, "on_each_pair's_order": {"agree": 3, "disagree": 0, "too_close_to_tell": 3}}, "HISS against HSE06": {"on_each_member's_sign": {"agree": 3, "disagree": 0, "too_close_to_tell": 1}, "on_each_pair's_order": {"agree": 4, "disagree": 0, "too_close_to_tell": 2}, "mean_difference": 0.05, "mean_absolute_difference_as_percent_of_the_mean_size": 54.1, "mean_absolute_difference_in_changes_between_members_as_percent_of_their_mean_size": 22.2}, "r²SCAN against HSE06": {"on_each_member's_sign": {"agree": 3, "disagree": 0, "too_close_to_tell": 1}, "on_each_pair's_order": {"agree": 3, "disagree": 0, "too_close_to_tell": 3}, "mean_difference": -0.0075, "mean_absolute_difference_as_percent_of_the_mean_size": 13.5, "mean_absolute_difference_in_changes_between_members_as_percent_of_their_mean_size": 20.0}}}, {"quantity": "the reaction energy, in eV", "methods_and_checks": ["Plane-wave PAW DFT, with waves that fade out about a cutoff of 510 eV and end at 561, the one k-point (¼, ¼, ¼) and 0.01 eV of Gaussian smearing. A learned potential proposed each route, and r²SCAN and HSE06 each relaxed its ends and its elastic band, unless a member's note says otherwise. The other hybrids are single points on HSE06's path, and the other functionals on r²SCAN's. Each member has its own lowest route, so the partner atoms can differ, as well as what the series changes. A route has a start and an end. Each is this route's own local minimum, with the reactants or the products side by side, and their lowest form can lie well under it. Against 10 measured activation energies of H₂'s reaction with dangling bonds and of the H's loss, with zero-point terms, HSE06 was 0.35 eV off on average (16% of their size). That missed our marks, but beat predicting no change between like cases. The others' mean misses were: HISS 0.36 eV (17%), r²SCAN 0.39 eV (18%). At the Si and Ge of a channel, its barriers counted from H₂ in the gas were on average 0.33 eV too low (21%), and its energies to free an H atom 0.48 eV too high (18%). Some of the measured barriers count from H₂ dissolved in the oxide, which could move that first error by 0.1 eV (6%) either way. Those are all in Si, SiGe, SiC or SiO₂, and no other material's, passivant's or step's energy was checked. On amorphous Al₂O₃ on bixbyite In₂O₃(001): The disorder of so small a cell leaves a built-in field of about 0.5 V/nm in the film, in HSE06, which shifts its levels with depth."], "members": [{"member": "at a depth of 0.0 Å (O172, which was bonded to two In and one Al)", "HSE06": 1.25, "HISS": 1.24, "r²SCAN": 1.19}, {"member": "at a depth of 2.4 Å (O100, which was bonded to four In)", "note": "In r²SCAN another route's start, with the reactants placed otherwise, lies 0.18 eV under this one's, so the barrier from there is that much higher. The two paths differ in whether In39–H231 and In34–O97 change, so some of the functionals' spread may come from that.", "HSE06": 0.56, "HISS": 0.6, "r²SCAN": 0.46}, {"member": "at a depth of 4.7 Å (O83, which was bonded to four In)", "note": "In HSE06 and r²SCAN the end's H₂ is stretched, so it is bound to the site and not free. In r²SCAN the end lies under 0.03 eV below the top, and so is hardly a minimum. The two paths differ in whether In39–H231 and In44–O88 change, so some of the functionals' spread may come from that.", "HSE06": 0.95, "HISS": 1.0, "r²SCAN": 0.83}, {"member": "at a depth of 7.3 Å (O53, which was bonded to four In)", "note": "In HSE06 and r²SCAN an atom over 5 Å away moves by over 0.4 Å between the ends, so the energies may include a change in the stack itself. In r²SCAN the program warned that an end may lie above its minimum, which would make the barrier from it too low. The two paths differ in whether In3–O212 changes, so some of the functionals' spread may come from that.", "HSE06": 0.73, "HISS": 0.72, "r²SCAN": 0.57}], "agreement": {"margin": 0.05, "all methods": {"on_each_member's_sign": {"agree": 4, "disagree": 0}, "on_each_pair's_order": {"agree": 6, "disagree": 0}}, "HISS against HSE06": {"on_each_member's_sign": {"agree": 4, "disagree": 0}, "on_each_pair's_order": {"agree": 6, "disagree": 0}, "mean_difference": 0.0175, "mean_absolute_difference_as_percent_of_the_mean_size": 3.2, "mean_absolute_difference_in_changes_between_members_as_percent_of_their_mean_size": 10.0}, "r²SCAN against HSE06": {"on_each_member's_sign": {"agree": 4, "disagree": 0}, "on_each_pair's_order": {"agree": 6, "disagree": 0}, "mean_difference": -0.11, "mean_absolute_difference_as_percent_of_the_mean_size": 12.6, "mean_absolute_difference_in_changes_between_members_as_percent_of_their_mean_size": 14.0}}}]}